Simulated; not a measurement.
{"formula": "AgBr", "space_group": "Fm-3m", "property": "spin–orbit splittings at the band edges", "method": {"name": "r²SCAN with spin–orbit coupling", "program": "dft", "known_error": "In our tests on 11 semiconductors with no atom heavier than tellurium, r²SCAN's split-off energies were typically 5% under the measured ones (in Carrier and Wei, arXiv:cond-mat/0403409), while its gaps are usually too narrow, and its spin splittings have had only one test against measurement (Sakano et al., arXiv:1205.3005)."}, "notes": ["The bands, and so the gap, were made self-consistent with spin–orbit coupling, with no atom moved.", "The crystal has an inversion, which with time reversal keeps every level twofold, so no band's spins are split.", "The remaining notes are on the crystal's structure and ground state.", "r²SCAN puts Cu's and Ag's filled d levels too high, so such a compound's gap is typically 1 to 2 eV too narrow, and can close."], "structure": {"cell": {"a": 5.785}, "sites": [["Ag", "4a", 0, 0, 0], ["Br", "4b", 0.5, 0.5, 0.5]], "relaxed_in": "r²SCAN", "starting_structure": "a calculated one from the Materials Project"}, "values": {"r²SCAN_gap_without_the_coupling_eV": 1.29, "r²SCAN_gap_with_the_coupling_eV": 1.21, "valence_top_at": "L", "conduction_bottom_at": "Γ", "valence_spin_splitting_meV": 0, "valence_spin_splitting_coefficient_α_eV_Å": 0, "conduction_spin_splitting_meV": 0, "conduction_spin_splitting_coefficient_α_eV_Å": 0}, "measured": ["The measured band gap is 2.69 eV, an indirect gap, at 4.2 K, by optical absorption, on a pure crystal, taken here to be of the form with space group Fm-3m (Joesten, thesis, 1966).", "A measured gap includes the effects of vibrations and of spin–orbit coupling, which usually narrow it, and an optical one is lower again by the exciton's binding. Where the gap is indirect, a value that isn't said to be direct or indirect may be the lowest direct gap.", "Measured: band gap 2.8 eV (probably from optical gap).", "Measured: band gap 2.6 eV."], "ground_state": {"method": "r²SCAN", "program": "dft", "energy_above_hull_meV_per_atom": 0, "magnetic_order": "none"}, "notes_on_the_results": {"notes": ["Without the coupling, neither edge is a threefold level that lies clear of the other bands, so no split-off energy is given.", "The remaining notes are on the crystal's structure and ground state.", "The crystal's relaxation began in space group P2_1/m with 4 atoms in the primitive cell, and ended within 0.03 Å of the higher symmetry of space group Fm-3m."]}, "run_times": {"this_property": ["r²SCAN+SOC single point with band energies (2 atoms, 6×6×6 k-mesh, with a search for the band edges over many further k-points): 4 s on 4 vCPUs (AMD EPYC)."]}}